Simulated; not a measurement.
{"formula": "VCrP2", "space_group": "P-3m1", "property": "magnetic ground state among collinear orders", "method": {"name": "r²SCAN", "program": "dft", "known_error": "On metals of V to Ni other than oxides and halides in our tests, it told rightly whether a magnet has a net moment or is an antiferromagnet in 82 of 96, made strong magnets' net moments 14% too large on average, and gave moments to 13 of 22 that have no magnetic order. Its competing phases and elements may have used any of our builds. Put on one zero, their energies agreed within 0.13 meV per atom in nine of ten, but about one magnetic run in fifty ended in another state."}, "notes": ["The moments are spins alone, and a site's is that within a sphere whose radius is about 0.4 of its atom's shortest bond.", "Plain r²SCAN's moments in the antiferromagnetic metals that we tested were about right where the measured ones are large, but 1 to 2 μB too high where those are about 2 μB or less. Plain r²SCAN also gives moments, small or large, to many metals that have no magnetic order."], "caution": "Some of these results are doubtful; see the notes after them.", "values": {"magnetic_order": "antiferromagnetic", "kind_of_order_is_decided_in_this_method": true, "net_moment_μB_per_formula_unit": 0.0, "site_moments_μB": {"V": [1.17, -1.17], "Cr": [2.41, -2.41]}, "list_of_orders": [{"order": "the ground state's order (spins opposed in none of the Cr–V pairs at 2.93 Å and 2/3 of the V–V pairs at 3.34 Å)", "energy_meV_per_magnetic_atom": -90}, {"order": "spins opposed in half of the Cr–V pairs at 2.93 Å and 2/3 of the V–V pairs at 3.34 Å", "energy_meV_per_magnetic_atom": -47}, {"order": "spins opposed in all of the Cr–V pairs at 2.93 Å and 2/3 of the V–V pairs at 3.34 Å", "energy_meV_per_magnetic_atom": -2.9}, {"order": "parallel spins (0.9 μB on V)", "energy_meV_per_magnetic_atom": 0}]}, "structure": {"cell": {"a": 3.342, "c": 5.853}, "sites": [["V", "1a", 0, 0, 0], ["Cr", "1b", 0, 0, 0.5], ["P", "2d", "1/3", "2/3", 0.2542]], "relaxed_in": "r²SCAN", "starting_structure": "a calculated one from the Alexandria database"}, "ground_state": {"method": "r²SCAN", "program": "dft", "energy_above_hull_meV_per_atom": 0}, "notes_on_the_results": {"notes": ["By their coarse meshes of k-points, the list's energies can be several meV off.", "Spins are parallel out to 2.93 Å, and opposed in 2/3 of the Cr–Cr pairs at 3.34 Å and in 2/3 of the V–V pairs at 3.34 Å. The spins form alternating (100) layers, 2.9 Å apart.", "This is the lowest state found from 26 collinear starts. The list's distances and energies, per V or Cr atom, are from rougher runs with fewer k-points, on one structure close to the final one. With the two compared states relaxed and with the full k-points, this state lies 82 meV per V or Cr atom below parallel spins. The list leaves out further states, from +59 up.", "In its magnetic order, a distortion strains the crystal by up to 1.3% and shifts atoms by up to 0.02 Å, which is averaged out in the structure that is given."]}}